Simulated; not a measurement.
{"film": "amorphous In–Ga–Zn oxide (In:Ga:Zn = 1:4:1)", "defect": "an oxygen vacancy", "method": "Plane-wave PAW DFT in VASP 6.6.1, with the potentials In_d, Ga_d_GW, Zn, O and H, at 450 eV, in a periodic amorphous cell of about 72 metal atoms, made self-consistent at the one k-point (¼, ¼, ¼). Each run begins with a rough one in PBEsol, which in a charged cell gives a BRMIX warning, as it starts from neutral atoms. Every run is a single point at a structure that r²SCAN relaxed in our DFT code, in a cell that a learned potential had quenched. A defect's structure is a minimum from a search about one site. It needn't be the lowest there, nor its charge the stable one. The cell has one defect for about 100 O, and a uniform background cancels any charge. Its O are matched to the perfect film's by the least movement, which also names any vacant site, and a distance from the defect is from the nearest of that site and its H. r²SCAN and LAK are meta-GGAs, and HSE06 is a screened hybrid. A shift is a core electron's binding energy, as XPS sees it, less its element's mean in the perfect cell. An initial-state shift has no hole, and is that of the depth of r²SCAN's 1s level, for the metals too. A shift with the hole comes from the cost in total energy of taking an electron from one atom's O 1s, In 3d, Ga 2p or Zn 2p shell and out of the cell, while the valence electrons relax, without spin, and the atoms and the other core electrons are held. That cost less the 1s level's depth is set against its mean over eight O, or two atoms of that metal, drawn at random from the perfect cell, and the difference is added to the initial-state shift. A defect's cell is aligned with the perfect one on the levels of the half of the atoms that lie furthest from the defect. The atoms described are any hydroxyl's O, the nearest metal to any H on metal and, where electrons are trapped, the nearby metal or pair of metals whose spheres gain most s electrons in r²SCAN. Beside an H, those must also match the metals that hold the electrons in our DFT code. If that leaves no O or no metal, the most changed one is added, which is that within 4 Å whose 1s level the defect moves most, up or down. In, Ga and Zn count as bonded to O within 2.65, 2.35 and 2.5 Å, and to H within 2.45, 2.2 and 2.25, and H to O within 1.3.", "film's_making": "The film is modelled by 8 cubic, periodic and stoichiometric cells of 174 atoms, with no surface and no hydrogen of their own. A learned potential cooled each from a melt, at 10 K/ps from 1,900 to 700 K, at no pressure. r²SCAN relaxed the cells to zero pressure, though a cube keeps a shear stress of about 1 GPa, and aged them: it put a vacancy (neutral, and +2) or a proton at each O, or a hydride beside each metal atom, relaxed, undid that and relaxed again, and kept any form that was over 0.04 eV lower with no O–O or metal–metal bond. A wider search can still find lower ones. A sputtered or ALD film isn't made so, and its structure may differ.", "known_errors": "An initial-state shift can have the wrong sign beside a defect: in our first 450 or so defects, r²SCAN's hole added 0.4 to 1.0 eV at a hydroxyl, and took 0.3 to 1.0 eV from a metal with trapped electrons, 0.2 ± 0.1 from a hydride's metal and 0.1 ± 0.2 from an O beside a vacancy. Beside a charged defect that was alone, with no free carriers, the shifts would be roughly 0.2 eV higher for each positive charge and lower for each negative one, which can be 100% of them, and that isn't added. The few drawn atoms leave the zero of the shifts with a hole unsure by about 0.04 eV, or 8% of a shift of 0.5 eV. In five defects' cells, a cutoff of 600 eV or four k-points moved r²SCAN's shifts by at most 0.01 eV, or 2% of their mean size. Between gases, such shifts were within about 5% of those of PySCF with all electrons, though each metal had only two or three gases. No larger cell was tried, and no second code has repeated a film.", "lab_check": "Against hydroxyls' measured O 1s shifts in eight crystalline hydroxides and oxyhydroxides, r²SCAN's were 14% (0.16 eV) off on average, mostly too small, which passes our bar of 25%. LAK's and HSE06's were 12% off. In amorphous InGaZnO₄, ZnGa₂O₄ and ZnAl₂O₄, seven separations of O 1s from a metal's line, less the same in that metal's own oxide, were 92% (0.23 eV) off in r²SCAN, which misses that bar, though the sources themselves scatter by 0.1 to 0.3 eV. The shifts of metal–metal bonds in GaSe and InSe had the right sign and were 33% too small, but are too few for a test. No shift at a vacancy or a hydride was checked.", "series": "XPS shifts: oxygen vacancies in amorphous In–Ga–Zn oxide (In:Ga:Zn = 1:4:1)", "cell": {"name": "cell 5, site 144, from a later search", "atoms_with_no_defect": "In12 Ga48 Zn12 O102", "side_Å": 12.86, "film's_density_g/cm³": 5.53}, "charge": "+2", "metals_about_the_vacant_site_in_the_perfect_film": "InGaZn", "atoms_within_4_Å_of_the_defect_or_described_below,_by_their_numbers_in_this_cell,_xyz_in_Å": "the vacant site: 0.00 0.00 0.00; Ga 17: -2.02 -1.27 0.17; Zn 62: 0.04 0.98 2.36; In 7: 2.36 -0.45 -1.00; O 143: 1.84 1.56 -1.13; O 138: 1.35 -0.34 2.30; O 154: -0.90 -2.20 1.26; O 107: -2.53 0.30 0.88; O 166: -0.82 2.61 -0.42; Ga 21: 0.25 2.13 -1.85; O 142: 1.79 -2.23 0.14; Ga 33: 0.96 -2.05 1.84; O 144: -0.48 0.84 -2.86; O 117: 1.29 -1.48 -2.48; Ga 20: -2.51 2.03 -0.03; O 108: -2.40 -1.74 -1.50; O 89: 0.78 2.63 1.93; O 141: 3.45 0.39 0.63; Zn 68: -2.34 0.19 -2.90; O 109: -3.28 1.10 -1.54; O 160: -1.45 0.77 3.45; Zn 71: 0.20 -0.65 -3.80", "atoms": [{"line": "O 1s of atom 107", "is": "the most changed O within 4 Å", "neighbours_(and_how_many_O_each_metal_has)": "Ga at 1.80 Å (3 O), Ga at 1.95 Å (5 O), Zn at 1.95 Å (4 O)", "from_the_defect_Å": 2.7, "in_the_perfect_film": "Ga at 1.87 Å (4 O), Zn at 1.89 Å (4 O), Ga at 1.90 Å (5 O)", "moved_from_there_Å": 0.14, "initial-state_shift_in_r²SCAN_eV": 0.8, "of_which_the_change_from_the_perfect_film_eV": 0.85, "shift_with_the_hole_eV": {"r²SCAN": 0.82, "LAK": 0.82, "HSE06": 0.87}}, {"line": "Ga 2p of atom 17", "is": "the most changed metal within 4 Å", "neighbours": "O at 1.77, 1.80 and 1.82 Å; nearest metal Zn at 3.12 Å", "from_the_defect_Å": 2.39, "in_the_perfect_film": "O at 1.82, 1.85, 1.87 and 1.90 Å; nearest metal Zn at 2.98 Å", "moved_from_there_Å": 0.58, "initial-state_shift_in_r²SCAN_eV": 1.39, "of_which_the_change_from_the_perfect_film_eV": 1.44, "shift_with_the_hole_eV": {"r²SCAN": 1.36, "LAK": 1.34, "HSE06": 1.49}}], "other_atoms_within_4_Å": {"columns": "the atom (and its neighbours), its distance from the defect in Å, its initial-state shift in r²SCAN, and the change in that from the perfect film, in eV", "rows": ["Zn 62 (3 O, was 4 O) 2.55 0.46 0.96", "In 7 (5 O, was 6 O) 2.60 0.06 0.60", "O 143 (InGa2) 2.66 0.14 0.45", "O 138 (Ga2Zn) 2.69 -0.10 0.55", "O 154 (Ga3) 2.69 1.03 0.49", "O 166 (InGa2) 2.76 0.06 0.25", "Ga 21 (4 O) 2.83 -0.27 0.18", "O 142 (In2Ga2) 2.86 0.47 0.32", "Ga 33 (4 O) 2.92 0.08 0.29", "O 144 (GaZn2) 3.02 -0.24 0.20", "O 117 (In2Zn) 3.17 -0.06 0.30", "Ga 20 (5 O) 3.23 0.25 0.23", "O 108 (Ga2Zn) 3.32 0.79 0.54", "O 89 (InGaZn) 3.35 -0.37 0.24", "O 141 (InGa3) 3.53 0.02 0.25", "Zn 68 (5 O) 3.73 0.11 0.09", "O 109 (Ga2Zn) 3.79 0.03 0.24", "O 160 (Ga2Zn) 3.82 -0.05 0.33", "Zn 71 (4 O) 3.86 0.42 0.10"]}, "initial-state_shifts_in_r²SCAN_of_the_cell's_101_O": {"mean_change_from_the_perfect_film_of_the_13_within_4_Å_eV": 0.39, "greatest_eV": {"here": 1.29, "at_the_same_sites_in_the_perfect_film": 1.21}, "number_over_+0.8_eV": {"here": 6, "at_the_same_sites_in_the_perfect_film": 3}}, "rough_addition_to_the_shifts_beside_the_defect_if_it_were_alone,_with_no_background_or_free_carriers,_as_a_point_charge_in_the_film's_calculated_static_permittivity_eV": 0.44, "mean_seconds_for_one_hole_on_16_vCPUs,_with_the_last_two_starting_from_r²SCAN's_orbitals": {"the start in PBEsol": 296, "r²SCAN": 477, "LAK": 456, "HSE06": 2890}, "run_times": ["r²SCAN ground state, with core levels and field gradients, in VASP, 2 runs (173 to 174 atoms): 490 to 795 s each on 16 vCPUs (Intel Xeon).", "single points with a core hole in r²SCAN, then LAK, then HSE06, in VASP, 2 runs (173 atoms): 3,948 to 4,294 s each on 16 vCPUs (Intel Xeon).", "LAK ground state, with core levels and field gradients, in VASP (173 atoms): 703 s on 16 vCPUs (Intel Xeon).", "HSE06 ground state, with core levels and field gradients, in VASP (173 atoms): 3,488 s on 16 vCPUs (AMD EPYC)."]}